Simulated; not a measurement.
{"formula": "C15H16ClCuN3O2", "space_group": "P-1", "property": "effective masses", "method": {"name": "r²SCAN+rVV10 without spin–orbit coupling or phonons, as the bare bands' conductivity masses, averaged over each edge's carriers at 300 K", "program": "The DFT code and BoltzTraP2 26.3.1"}, "notes": ["A carrier's mass is the harmonic mean over directions.", "The distance to the next band is the least at one k-point, among the states within 0.1 eV of the edge.", "A density-of-states mass is that of one band with both spins which would hold as many carriers.", "The moments are held in their order, which a real crystal may have lost at 300 K. Another order, even of nearly the same energy, can halve or double a heavy mass.", "Values are capped at 50 mₑ. A heavier mass is only rough, and the interpolation's noise can make it far too light.", "Coordinates of k are in the reciprocal axes of the conventional cell.", "The remaining notes are on the crystal's structure and ground state.", "r²SCAN binds monovalent Cu in oxides too weakly against divalent Cu and the metal, by about 0.1 eV for each Cu atom in our test against measurement. So it makes Cu₂O unstable against CuO and Cu, though the real one is stable. r²SCAN binds monovalent Cu in halides too weakly against divalent Cu and the metal, by 0.3 to 0.5 eV for each Cu atom in our tests against measurement. So it makes the real CuCl, CuBr and CuI unstable, and halides with less Cu too stable.", "Without a U, the gap in r²SCAN+rVV10 of a compound with moments on an open d shell can be several times too narrow.", "r²SCAN+rVV10 can choose the wrong magnetic order, or give one to a crystal that really has none."], "caution": "Some of these results are doubtful; see the notes after them.", "values": {"electron_mass_mₑ": "over 50", "electron_masses_by_direction_mₑ": {"at 6° from c": 42, "at 2° from b": "over 50", "at 5° from the normal to the bc plane": "over 50"}, "electron_density_of_states_mass_mₑ": 13, "effective_density_of_conduction_states_at_300_K_per_cm3": 1.2e+21, "conduction_bottom_at": "zone-boundary point k = (0, 0, 0.5)", "distance_to_the_next_conduction_band_of_its_spin_eV": 0.01, "distance_to_the_conduction_bottom_of_the_other_spin_eV": 0.28, "hole_mass_mₑ": 41, "hole_masses_by_direction_mₑ": {"at 10° from c": 28, "at 5° from b": 33, "at 10° from the normal to the bc plane": "over 50"}, "hole_density_of_states_mass_mₑ": 10, "effective_density_of_valence_states_at_300_K_per_cm3": 8.1e+20, "valence_top_at": "near k = (0.13, −0.42, 0.17)", "distance_to_the_next_valence_band_of_its_spin_eV": 0.0, "distance_to_the_valence_top_of_the_other_spin_eV": 0.2}, "structure": {"cell": {"a": 7.043, "b": 9.269, "c": 11.142, "alpha": 85, "beta": 86.08, "gamma": 81.57}, "sites": [["N", "2i", 0.1696, 0.1282, 0.2366], ["N", "2i", 0.2211, 0.0446, 0.4572], ["N", "2i", 0.2574, 0.9719, 0.5658], ["H", "2i", 0.1333, 0.3962, 0.508], ["H", "2i", 0.1275, 0.3251, 0.9714], ["H", "2i", 0.1366, 0.5282, 0.1071], ["H", "2i", 0.1476, 0.0689, 0.066], ["H", "2i", 0.131, 0.2462, 0.6179], ["H", "2i", 0.163, 0.4683, 0.3242], ["H", "2i", 0.242, 0.8825, 0.792], ["H", "2i", 0.2455, 0.1248, 0.8542], ["H", "2i", 0.3517, 0.2921, 0.5536], ["H", "2i", 0.3201, 0.704, 0.965], ["H", "2i", 0.3808, 0.5452, 0.5502], ["H", "2i", 0.3893, 0.0475, 0.6774], ["H", "2i", 0.4407, -0.012, 0.8971], ["H", "2i", 0.4345, 0.4431, 0.93], ["H", "2i", 0.469, 0.1754, 0.8899], ["H", "2i", 0.4661, 0.3627, 0.7229], ["Cu", "2i", 0.2112, 0.9293, 0.322], ["C", "2i", 0.1408, 0.3037, 0.0677], ["C", "2i", 0.1439, 0.4151, 0.1426], ["C", "2i", 0.1532, 0.1609, 0.119], ["C", "2i", 0.1588, 0.3816, 0.2658], ["C", "2i", 0.1734, 0.236, 0.3113], ["C", "2i", 0.2028, 0.2864, 0.5344], ["C", "2i", 0.1982, 0.186, 0.4385], ["C", "2i", 0.2683, 0.8278, 0.5537], ["C", "2i", 0.2961, 0.7698, 0.777], ["C", "2i", 0.3135, 0.7251, 0.6598], ["C", "2i", 0.3387, 0.6685, 0.874], ["C", "2i", 0.372, 0.5777, 0.6415], ["C", "2i", 0.4017, 0.095, 0.8481], ["C", "2i", 0.4, 0.5222, 0.8544], ["C", "2i", 0.4166, 0.4764, 0.738], ["O", "2i", 0.2442, 0.7742, 0.455], ["O", "2i", 0.4716, 0.0953, 0.7254], ["Cl", "2i", 0.1313, 0.7975, 0.18]], "relaxed_in": "r²SCAN+rVV10", "starting_structure": "a measured one from the Crystallography Open Database"}, "ground_state": {"method": "r²SCAN+rVV10", "program": "dft", "energy_above_hull_meV_per_atom": 223, "magnetic_order": "ferromagnetic", "kind_of_order_is_decided_in_this_method": false}, "notes_on_the_results": {"notes": ["Electrons, whose edge lies at the zone-boundary point k = (0, 0, 0.5): 42.1 mₑ at 6° from c, 160 at 2° from b and 850 at 5° from the normal to the bc plane, with a harmonic mean of 96. Their density-of-states mass, that of one band with both spins which would hold as many carriers as all their valleys do, is 12.9 mₑ. At the edge's own wavevector, the next band of its spin lies 0.04 eV higher. Among the states within 0.1 eV of the edge, that vertical distance falls to about 0.01 eV. The other spin's edge lies about 0.28 eV higher.", "Holes, whose edge lies at a point near k = (0.13, −0.42, 0.17): 28.5 mₑ at 10° from c, 32.7 at 5° from b and 130 at 10° from the normal to the bc plane, with a harmonic mean of 40.9. Their density-of-states mass, that of one band with both spins which would hold as many carriers as all their valleys do, is 10.1 mₑ. At the edge's own wavevector, the next band of its spin lies 0.04 eV lower. Among the states within 0.1 eV of the edge, that vertical distance falls to zero. The other spin's edge lies about 0.20 eV lower.", "HSE06 puts the valence top at zone-boundary point k = (0, 0.5, 0), so the holes' masses may differ from these.", "HSE06 puts the conduction bottom in the other spin, so the electrons' masses may differ from these.", "The gap of these bands, 1.70 eV, is well under HSE06's, 2.96, but HSE06 can overstate the gaps of such compounds, so either may be the nearer.", "The remaining notes are on the crystal's structure and ground state.", "The magnetic order is undecided, since the lowest states are too close to rank with confidence."], "on_the_method": {"known_error": "We have no test on magnets or on crystals of molecules or on bands as narrow as its electrons' and holes', whose masses depend strongly on the functional, and whose real carriers often hop as small polarons."}}, "run_times": {"this_property": ["r²SCAN+rVV10 single point with band energies, 5 runs (76 atoms, 60 k-points, spin-polarised): from 76 s (bands at 2 k-points) to 6.4 min (bands at 320 k-points) on 16 vCPUs, summing to 16 min.", "BoltzTraP2, band interpolation and Boltzmann transport (76 atoms, 14 bands, 99 irreducible k-points): 4 s on 4 vCPUs (AMD EPYC).", "Together these used 4.3 vCPU-hours."]}}